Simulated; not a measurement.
{"subject": "cubic SrTiO₃ with Mo on 12.5% of the Ti sites (2.1×10²¹ cm⁻³)", "series": ["Dopants on 12.5% of the Ti sites of cubic SrTiO₃ (2.1×10²¹ cm⁻³)", "Mo on Ti in cubic SrTiO₃"], "host": {"name": "cubic SrTiO₃", "space_group": "Pm-3m", "conventional_vectors_ang": {"a": [3.907, 0.0, 0.0], "b": [0.0, 3.907, 0.0], "c": [0.0, 0.0, 3.907]}, "about": "Its lattice was relaxed beforehand in our DFT code, with r²SCAN. It's kept cubic, as at room temperature, though its octahedra would turn at 0 K.", "conduction_edge_at": "Γ", "valence_edge_at": "R"}, "cell": {"about": "One neutral dopant in a periodic cell with the undoped lattice, so the dopants form an ordered array, all of them substitutional, with no pairs, clusters or compensating defects. It doesn't show whether so much can be dissolved, or how much of it would be active in a real sample. In particular, one neutral dopant can't form a negative DX centre by taking another's electron.", "formula": "Sr8Ti7O24Mo", "nearest_dopants_apart_ang": 7.8, "vectors_ang": [[7.813, 0.0, 0.0], [0.0, 7.813, 0.0], [0.0, 0.0, 7.813]]}, "structure": {"method": "r²SCAN in VASP 6.6.1 (our patched build), on a k-mesh of 4×4×4, shifted off Γ, with our own optimiser. PBEsol first relaxed 6 starts with no symmetry in a cell of 80 atoms: the dopant on its site, with its neighbours moved out or in, with a bond broken in either of two ways, and shaken. r²SCAN then relaxed the lowest few there, each with the symmetry that it nearly had, and the best once more with no symmetry and a bond stretched. That search was repeated in a cell of 40 atoms, where free electrons cost more, and its best form, if new, was tried too. The lowest, and up to five others that might be lower at this concentration, were then relaxed in this cell. A form with less symmetry is taken only if it's lower by about 0.03 eV. In r²SCAN, a dopant whose valence differs from the replaced atom's began with a moment, and unless one is given lost it, or was lower without it. A hybrid's own relaxation, which wasn't run, might trap a carrier that this leaves free.", "known_error": "The search can miss a lower form for a dopant with two or more spare electrons. ", "site": "Ti site, beside 6 O", "point_group": "m-3m", "keeps_the_site's_symmetry": true, "dopant's_move_ang": 0.0, "bonds_ang": ["O 1.968", "O 1.968", "O 1.968", "O 1.968", "O 1.968", "O 1.968"], "moment_bohr_magnetons": 2.0, "the_replaced_atom's_bonds_ang": ["O 1.953", "O 1.953", "O 1.953", "O 1.953", "O 1.953", "O 1.953"], "atoms_near_the_dopant_ang": ["Mo 0.000 0.000 0.000", "O -1.968 0.000 0.000", "O 0.000 -1.968 0.000", "O 0.000 0.000 -1.968", "O 0.000 0.000 1.968", "O 0.000 1.968 0.000", "O 1.968 0.000 0.000", "Sr -1.970 -1.970 -1.970", "Sr -1.970 -1.970 1.970", "Sr -1.970 1.970 -1.970", "Sr -1.970 1.970 1.970", "Sr 1.970 -1.970 -1.970", "Sr 1.970 -1.970 1.970", "Sr 1.970 1.970 -1.970", "Sr 1.970 1.970 1.970"]}, "lattice_strain": {"method": "r²SCAN in VASP 6.6.1 (our patched build): the doped cell's stress, less the undoped cell's and corrected for the plane waves' cutoff and the forces left on its atoms, over the host's stiffness. This is the strain that would free the cell, to first order, averaged over the dopant's orientations. It includes the free carriers' own effect. The bands below are at the undoped lattice, and the gap's further change is the undoped host's under this strain, in r²SCAN.", "known_error": "Against measured lattices, for 17 dopants in Si, Ge, diamond, GaAs, GaSb and two oxides, the median error in the strain over the dopants' density was 0.25 Å³, or 9%, with every sign right, which passed our check. In those oxides, Nb's in SrTiO₃ was 1% too large, and Sn's in In₂O₃ 37% too small. It has no layered host. ", "mean_linear_strain_percent": 0.278, "linear_strain_over_the_dopants'_density_ang3": 1.33, "gap's_further_change_eV": -0.019}, "bands": {"method": "Each method is a self-consistent run in VASP 6.6.1 (our patched build) on the structure above, with a Gaussian smearing of 0.08 eV and no spin–orbit coupling. Our own script unfolds its orbitals by projecting them on the host's Bloch states. A doped cell's band edge is where most of the weight of the host's edge state has gone, so the dopant's own states may lie in the gap beyond it. Where the dopant splits degenerate states, an edge or valley is the mean of those that fold onto one k-point of the cell. Changes are from the same cell with no dopant, and an edge's own shift is against the mean potential at the cores of the host's atoms beyond the dopant's neighbours. A share on an atom is that of the weight within all the atoms' spheres. Carriers count as free where over half of their orbital (or 35%, if that gives a whole number of them) lies on the host's few states nearest the edge, or nearly all on its nearest dozen, and the edge itself holds some. Two filled orbitals that share one such state evenly count as one. The plane waves reach 430 eV, with the PAW files Mo_sv, O_GW, Sr_sv and Ti_sv. Levels are from the doped cell's valence edge, and their ranges are over the k-points that were run. The dopant's own are the states with over a quarter of their weight on it, within the energies that were looked at. For these levels, an edge that isn't well defined is taken as the undoped cell's, aligned by the potential at the cores, or, in a cell with no free carriers or partly filled band, as its lowest empty level, if that is higher.", "known_error": "Which of a dopant's carriers are bound, and its own levels, weren't checked against measurements, and one dopant in a cell can't be a mixture of charge states. Mo on 6.25% of In₂O₃'s In sites has no free electrons here in HSE06, though measured Mo-doped films have 2 to 5×10²⁰ cm⁻³. In our tests on F in ZnO and Al in Si, a cutoff of 620 eV with finer grids moved the meta-GGAs' change of gap, Fermi level and mass by at most 1%. For Al in 54 atoms of Si, a finer k-mesh moved HSE06's by 3%, 1% and under 1%. The array's shape matters. For 147 dopants in two shapes of cell, scaled to one concentration, r²SCAN's change of gap differed by a median of 0.012 eV (28% of it), and for one in ten by over 0.04 eV, or more than its own size. ", "HSE06, a screened hybrid": {"k_mesh": "3×3×3, through Γ", "spin": "It was started with a moment, and the array's moments are all parallel. An edge's level is the two spins' mean.", "outcome": "The dopant mixes so strongly with the host's conduction band that its electrons are neither clearly free nor clearly bound, so they are given no number, Fermi level or mass.", "moment_bohr_magnetons": {"cell": 2.0, "in_the_dopant's_sphere": 1.41, "in_its_neighbours'": 0.02}, "undoped_gap_eV": 3.307, "conduction_edge": {"note": "It isn't well defined, since the dopant spreads its weight over levels that lie well apart.", "split_in_the_majority_spin_between": [{"shift_eV": -1.524, "weight_percent": 14}, {"shift_eV": -1.266, "weight_percent": 15}, {"shift_eV": -0.788, "weight_percent": 18}, {"shift_eV": 0.107, "weight_percent": 45}]}, "valence_edge": {"shift_eV": -0.088, "weight_kept_percent": 100, "on_the_dopant_percent": 0.0, "split_in_the_majority_spin_between": [{"shift_eV": -0.207, "weight_percent": 13}, {"shift_eV": -0.077, "weight_percent": 87}], "minority_spin_over_majority_eV": 0.011}, "gap_between_the_cell's_filled_and_empty_bands_at_the_k_points_run_eV": -0.222, "impurity_bands_in_the_gap": [{"spin": "majority", "range_at_its_few_k_points_eV": [1.87, 2.51], "on_the_dopant_percent": 63, "on_its_neighbours_percent": 17, "can_hold_electrons": 1}, {"spin": "majority", "range_at_its_few_k_points_eV": [2.13, 2.83], "on_the_dopant_percent": 62, "on_its_neighbours_percent": 16, "can_hold_electrons": 1}, {"spin": "majority", "range_at_its_few_k_points_eV": [2.61, 3.49], "on_the_dopant_percent": 57, "on_its_neighbours_percent": 13, "can_hold_electrons": 1}], "dopant's_own_levels": [{"shell": "d", "lies": "in the gap", "spin": "majority", "mean_eV": 2.56, "range_eV": [2.39, 2.83], "filled_percent": 98, "on_the_dopant_percent": 64}, {"shell": "d", "lies": "in the gap", "spin": "majority", "mean_eV": 3.36, "range_eV": [3.19, 3.49], "filled_percent": 0, "on_the_dopant_percent": 58}, {"shell": "d", "lies": "in the conduction band", "spin": "minority", "mean_eV": 5.95, "range_eV": [5.91, 5.99], "filled_percent": 0, "on_the_dopant_percent": 29}], "energies_looked_at_eV": [-1.2, 6.0], "notes": ["The cell's own gap is negative, as its filled and empty bands overlap.", "Its k-mesh is too coarse to give a wide band's mean level or filling, and may part one such band into several entries."]}, "r²SCAN, a meta-GGA": {"k_mesh": "6×6×6, shifted off Γ", "spin": "It was started with a moment, and the array's moments are all parallel. An edge's level is the two spins' mean.", "outcome": "The dopant mixes so strongly with the host's conduction band that its electrons are neither clearly free nor clearly bound, so they are given no number, Fermi level or mass.", "moment_bohr_magnetons": {"cell": 2.0, "in_the_dopant's_sphere": 1.22, "in_its_neighbours'": 0.02}, "undoped_gap_eV": 2.279, "conduction_edge": {"note": "It isn't well defined, since the dopant spreads its weight over levels that lie well apart.", "split_in_the_majority_spin_between": [{"shift_eV": -0.749, "weight_percent": 52}, {"shift_eV": 0.105, "weight_percent": 42}]}, "valence_edge": {"shift_eV": -0.121, "weight_kept_percent": 100, "on_the_dopant_percent": 0.0, "split_in_the_majority_spin_between": [{"shift_eV": -0.254, "weight_percent": 23}, {"shift_eV": -0.084, "weight_percent": 76}], "minority_spin_over_majority_eV": 0.006}, "impurity_bands_in_the_gap": [{"spin": "majority", "mean_eV": 2.19, "range_eV": [1.65, 2.47], "filled_percent": 67, "on_the_dopant_percent": 58, "on_its_neighbours_percent": 15, "can_hold_electrons": 3}], "dopant's_own_levels": [{"shell": "d", "lies": "in the gap", "spin": "majority", "mean_eV": 2.22, "range_eV": [1.73, 2.47], "filled_percent": 62, "on_the_dopant_percent": 59}], "energies_looked_at_eV": [-1.1, 4.8]}, "TASK, a meta-GGA made for band gaps": {"k_mesh": "6×6×6, shifted off Γ", "spin": "It was started with a moment, and the array's moments are all parallel. An edge's level is the two spins' mean.", "outcome": "The dopant mixes so strongly with the host's conduction band that its electrons are neither clearly free nor clearly bound, so they are given no number, Fermi level or mass.", "moment_bohr_magnetons": {"cell": 2.0, "in_the_dopant's_sphere": 1.37, "in_its_neighbours'": -0.09}, "undoped_gap_eV": 2.708, "conduction_edge": {"note": "It isn't well defined, since the dopant spreads its weight over levels that lie well apart.", "split_in_the_majority_spin_between": [{"shift_eV": -0.878, "weight_percent": 48}, {"shift_eV": 0.081, "weight_percent": 44}]}, "valence_edge": {"shift_eV": -0.117, "weight_kept_percent": 100, "on_the_dopant_percent": 0.0, "split_in_the_minority_spin_between": [{"shift_eV": -0.237, "weight_percent": 22}, {"shift_eV": -0.088, "weight_percent": 78}], "minority_spin_over_majority_eV": -0.008}, "impurity_bands_in_the_gap": [{"spin": "majority", "mean_eV": 2.46, "range_eV": [1.95, 2.73], "filled_percent": 67, "on_the_dopant_percent": 60, "on_its_neighbours_percent": 16, "can_hold_electrons": 3}], "dopant's_own_levels": [{"shell": "d", "lies": "in the gap", "spin": "majority", "mean_eV": 2.48, "range_eV": [2.02, 2.73], "filled_percent": 63, "on_the_dopant_percent": 61}, {"shell": "d", "lies": "in the conduction band", "spin": "minority", "mean_eV": 4.69, "range_eV": [4.51, 4.87], "filled_percent": 0, "on_the_dopant_percent": 28}], "energies_looked_at_eV": [-1.1, 5.2]}, "LAK, a meta-GGA made for gaps and bonding": {"k_mesh": "6×6×6, shifted off Γ", "spin": "It was started with a moment, and the array's moments are all parallel. An edge's level is the two spins' mean.", "outcome": "The dopant mixes so strongly with the host's conduction band that its electrons are neither clearly free nor clearly bound, so they are given no number, Fermi level or mass.", "moment_bohr_magnetons": {"cell": 2.0, "in_the_dopant's_sphere": 1.33, "in_its_neighbours'": 0.0}, "undoped_gap_eV": 2.488, "conduction_edge": {"note": "It isn't well defined, since the dopant spreads its weight over levels that lie well apart.", "split_in_the_majority_spin_between": [{"shift_eV": -0.848, "weight_percent": 49}, {"shift_eV": 0.1, "weight_percent": 44}]}, "valence_edge": {"shift_eV": -0.107, "weight_kept_percent": 100, "on_the_dopant_percent": 0.0, "split_in_the_majority_spin_between": [{"shift_eV": -0.226, "weight_percent": 18}, {"shift_eV": -0.082, "weight_percent": 81}], "minority_spin_over_majority_eV": 0.004}, "impurity_bands_in_the_gap": [{"spin": "majority", "mean_eV": 2.23, "range_eV": [1.75, 2.47], "filled_percent": 67, "on_the_dopant_percent": 61, "on_its_neighbours_percent": 16, "can_hold_electrons": 3}], "dopant's_own_levels": [{"shell": "d", "lies": "in the gap", "spin": "majority", "mean_eV": 2.25, "range_eV": [1.82, 2.47], "filled_percent": 63, "on_the_dopant_percent": 62}, {"shell": "d", "lies": "in the conduction band", "spin": "minority", "mean_eV": 4.89, "range_eV": [4.25, 5.35], "filled_percent": 0, "on_the_dopant_percent": 28}], "energies_looked_at_eV": [-1.2, 4.9]}}, "run_times": ["PBEsol relaxation of a doped cell in VASP, 6 runs (80 atoms): 477 to 1,307 s each on 16 vCPUs (AMD EPYC, Intel Xeon).", "r²SCAN relaxation of a doped cell in VASP, 7 runs (40 to 80 atoms): 607 to 7,036 s each on 32 vCPUs (AMD EPYC, Intel Xeon).", "PBEsol relaxation of a doped cell in VASP, 6 runs (40 atoms): 264 to 532 s each on 8 vCPUs (AMD EPYC).", "r²SCAN relaxation of a doped cell in VASP, 4 runs (40 atoms): 346 to 482 s each on 16 vCPUs (AMD EPYC, Intel Xeon).", "r²SCAN stress of the doped cell in VASP (40 atoms): 401 s on 16 vCPUs (AMD EPYC).", "r²SCAN stress of the undoped cell in VASP (40 atoms): 393 s on 16 vCPUs (AMD EPYC).", "r²SCAN bands of the doped cell in VASP (40 atoms): 929 s on 16 vCPUs (Intel Xeon).", "r²SCAN bands of the undoped cell in VASP (40 atoms): 211 s on 16 vCPUs (Intel Xeon).", "r²SCAN bands of the undoped cell with carriers in a uniform background in VASP (40 atoms): 229 s on 16 vCPUs (Intel Xeon).", "TASK bands of the doped cell in VASP (40 atoms): 922 s on 16 vCPUs (Intel Xeon).", "TASK bands of the undoped cell in VASP (40 atoms): 318 s on 16 vCPUs (Intel Xeon).", "TASK bands of the undoped cell with carriers in a uniform background in VASP (40 atoms): 988 s on 16 vCPUs (AMD EPYC).", "LAK bands of the doped cell in VASP (40 atoms): 646 s on 16 vCPUs (AMD EPYC).", "LAK bands of the undoped cell in VASP (40 atoms): 390 s on 16 vCPUs (Intel Xeon).", "LAK bands of the undoped cell with carriers in a uniform background in VASP (40 atoms): 203 s on 16 vCPUs (Intel Xeon).", "HSE06 bands of the doped cell in VASP (40 atoms): 7,714 s on 32 vCPUs (AMD EPYC).", "HSE06 bands of the undoped cell in VASP (40 atoms): 2,588 s on 32 vCPUs (AMD EPYC).", "HSE06 bands of the undoped cell with carriers in a uniform background in VASP (40 atoms): 2,263 s on 32 vCPUs (Intel Xeon)."]}